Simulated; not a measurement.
{"formula": "KAg2AsO4", "space_group": "I-42m", "property": "effective masses", "method": {"name": "r²SCAN without spin–orbit coupling or phonons, as the bare bands' conductivity masses, averaged over each edge's carriers at 300 K", "program": "The DFT code and BoltzTraP2 26.3.1"}, "notes": ["A carrier's mass is the harmonic mean over directions.", "The distance to the next band is the least at one k-point, among the states within 0.1 eV of the edge.", "Coordinates of k are in the reciprocal axes of the conventional cell.", "The remaining notes are on the crystal's structure and ground state.", "r²SCAN puts Cu's and Ag's filled d levels too high, so such a compound's gap is typically 0.8 to 1.5 eV too narrow, and can close."], "caution": "Some of these results are doubtful; see the notes after them.", "values": {"electron_mass_mₑ": 0.34, "electron_masses_by_direction_mₑ": {"in the ab plane": 0.32, "along c": 0.38}, "electron_density_of_states_mass_mₑ": 0.33, "effective_density_of_conduction_states_at_300_K_per_cm3": 4.8e+18, "conduction_bottom_at": "Γ", "distance_to_the_next_conduction_band_eV": 4.53, "hole_mass_mₑ": 1.2, "hole_masses_by_direction_mₑ": {"in the ab plane": 0.98, "along c": 2.5}, "hole_density_of_states_mass_mₑ": 1.3, "effective_density_of_valence_states_at_300_K_per_cm3": 3.6e+19, "valence_top_at": "zone-boundary point k = (0, 0, 1)", "distance_to_the_next_valence_band_eV": 1.02}, "structure": {"cell": {"a": 5.936, "c": 6.942}, "sites": [["K", "2a", 0, 0, 0], ["Ag", "4d", 0, 0.5, 0.25], ["As", "2b", 0, 0, 0.5], ["O", "8i", 0.1668, 0.1668, 0.6394]], "relaxed_in": "r²SCAN", "starting_structure": "a measured one from the Crystallography Open Database"}, "ground_state": {"method": "r²SCAN", "program": "dft", "energy_above_hull_meV_per_atom": 0, "magnetic_order": "none"}, "notes_on_the_results": {"notes": ["The gap of these bands, 0.66 eV, is well under HSE06's with spin–orbit coupling, 1.78, so their edges may be other states than the real ones, or have other shapes."], "on_the_method": {"known_error": "These bands' gap is far from HSE06's, which our tests don't cover, and a light band's mass can then be off by a factor of two or more."}}, "run_times": {"this_property": ["r²SCAN single point with band energies, 4 runs (8 atoms, 192 k-points): from 10 s (bands at 90 k-points) to 17 s (bands at 143 k-points) on 4 vCPUs (AMD EPYC), summing to 49 s.", "r²SCAN single point with band energies, 2 runs (8 atoms, 192 k-points, bands at 320 k-points): 8 to 12 s each on 16 vCPUs (AMD EPYC).", "BoltzTraP2, band interpolation and Boltzmann transport (8 atoms, 2 bands, 267 irreducible k-points): 12 s on 4 vCPUs (Intel Xeon).", "Together these used 9.4 vCPU-minutes."]}}